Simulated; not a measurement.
{"subject": "A step of wet etching: the Si–Si bond of Si(SiH₃)₃–SiH₃, attacked in water by F⁻, with 3 further water molecules", "context": "The cluster is a free molecule that stands for one site of silicon, with no lattice to hold it. The etchant is met in ammonium fluoride and buffered HF. Clusters and etchants are crossed systematically, so this needn't be a workable etch, and one step's rate isn't a film's etch rate.", "cluster_smiles": "[SiH3][Si:1]([SiH3])([SiH3])[SiH3:2]", "etchant_smiles": "[F-:3]", "numbered_atoms": "1 is the centre, 2 leaves it, and 3 or an atom like it attacks. Protons on N, O, S and halogens are free to move, so the names are of the starting forms.", "total_charge": -1, "method": {"search": "A learned potential (OrbMol-v2), with a correction for the solvent that we fitted to DFT, searched at random for the complexes, intermediates and saddles, with protons passing directly or by way of the other molecules. It kept only paths on which the named etchant breaks the named bond, though a water may bind the centre too, and which leave the cluster's other bonds whole. So an attack by another of the molecules, on another bond or on a capping group may be faster. Most of that search ran on a quicker network that we taught to copy the potential, which then refined the lowest. All structures are closed shells, so no path by way of radicals, or of the solid's own electrons and holes, was searched.", "structures_and_vibrations": "B3LYP-D4 in PySCF, in a C-PCM continuum of water with SMD's radii (but at least 2 Å for metals), then converged the lowest candidates, followed each saddle downhill to both its ends by relaxations in short steps, and gave the vibrations, by differences of its forces. Its basis is def2-SVP on H to F, and def2-TZVP on heavier atoms without the main groups' f functions, with diffuse functions on N, chalcogens and halogens. Every structure, vibration and energy here is from DFT or beyond. ", "energies": "Final energies are single points by PySCF, in the def2-TZVPD basis with density fitting, in SMD's continuum of water at 25 °C, with SMD18's radii for Br and I and at least 2 Å for each metal. Elements past Kr have def2's scalar-relativistic core potentials, and there is no other relativity, no spin–orbit coupling and no counterpoise correction. The second continuum is C-PCM, with 1.2 times the van der Waals radii (1.32 Å for H, and at least 2.4 Å for metals) and no surface tensions. The values in a vacuum are on the same structures. There most ions with two or more negative charges don't bind their last electrons, which only the basis holds in. CCSD(T) is a composite estimate of its basis limit in a vacuum, with ωB97M-V's solvation energy added: Hartree–Fock in quadruple zeta, MP2's correlation extrapolated from triple and quadruple zeta (both by PySCF), and Psi4's DLPNO-CCSD(T) less its local MP2 in triple zeta, with its normal cut-offs, but for a tight one on pairs and looser ones on triples. The bases are jun-cc-pV(n+d)Z for H, B to F and Al to Cl, cc-pwCVnZ for the d block, and aug-cc-pwCVnZ less its highest diffuse shell for the heavier p block, with core potentials from Cu on. The d block's outer cores and the heavier p block's d shells are correlated, and other cores are frozen. On 14 small reactions of ours, the local approximation was 0.014 eV (0.6% of their mean size) from canonical CCSD(T) on average, and at most 0.04 eV (3%), and bound every complex a little too weakly.", "charges_and_bond_orders": "Charges, Wiberg's bond orders (both in intrinsic atomic orbitals) and frontier levels are ωB97M-V's in SMD. Atoms are numbered by their lines in that point's own structure, and angles are in degrees.", "free_energies": "A free energy adds to each method's energy the zero-point and thermal terms of a rigid rotor and harmonic oscillator, with Grimme's free-rotor entropy for soft modes, at 1 mol/L. Each state is the lowest arrangement that was found for it, with no symmetry number or entropy of conformers, so values are for one bond. Changes of conformer and of hydrogen bonds, the moves of protons away from an intermediate's centre or within the reactants' and products' complexes, and a metal's uptake of water are all taken to be fast.", "barriers_and_rates": "The barrier is the largest rise in free energy along the path, from the separate reactants, their complex, or any intermediate that is reached before that rise's top. B3LYP-D4, with estimated thermal terms, judges which minima off the path are so reached. But where such a minimum seemed deep enough to raise the barrier, and its way in lay within about 30 kJ/mol of that top, ωB97M-V at 25 °C settles it for all methods. Every method's barrier is along the path that is lowest by ωB97M-V, which needn't be its own lowest. Rates are Eyring's, with no tunnelling or recrossing. The continuum is that of pure water at 25 °C at every temperature, which is a rough stand-in for a hot or concentrated bath, and its own entropy is counted in the energy. Bringing molecules together costs a gas's entropy here, so a barrier from the separate reactants probably grows too fast with temperature, by roughly 15 kJ/mol in 100 K, and these rates give no reliable activation energy."}, "known_errors": "These calculations missed their check against measurements, in every method. On 31 measured rates of molecules in water, ωB97M-V's barriers are 13 kJ/mol (17%) off on average, which is over a hundredfold in rate. It orders 49 of 53 clearly different pairs of molecules' rates rightly, but its differences are about as far off as the measured ones are large. Against 19 etch rates of Si, Ge and their compounds, each taken as one site's barrier, it's 27 kJ/mol (30%) off, and orders only 16 of 21 clear pairs rightly, so it doesn't predict selectivities. Its 22 activation energies are 30 kJ/mol (51%) too low on average. No molecule tested an oxidation, fluoride's attack on Si, or any bond of Si or Ge but Si–O, and nothing tested HfO₂, ZrO₂, a low-k film or any III–V compound but AlN. For Si–Si and Si–H bonds, ωB97M-V's barriers are 4 kJ/mol (5%) off on average against five etch rates of silicon, in baths with no oxidant. In our own tests, three new searches in place of the one, with an earlier and less thorough way of following them up, moved 102 barriers by 4 kJ/mol (6%) on average, 13 of them by over 10, and by at most 26. Converging and vibrating the structures again in a triple-zeta basis on every atom moved 21 smaller cases' barriers by 1.2 kJ/mol (1.4%) on average, and by at most 4. The forces leave out the grid's response. Adding it, on a finer grid, moved 34 structures' free energies by 0.3 kJ/mol on average (0.4% of a typical barrier), and by at most 3.", "separate_reactants": {"about": "The zero of every level is the cluster alone at 1 mol/L, and the etchant together with its waters at 1 mol/L, each in the continuum.", "cluster": {"centre": "Si2", "centre's_charge": -0.2, "centre's_neighbours": [{"atoms": "Si2–Si5", "group": "SiH₃, which leaves", "length_ang": 2.345, "bond_order": 0.99, "charge": 0.43}, {"atoms": "Si2–Si1", "group": "SiH₃", "length_ang": 2.344, "bond_order": 0.99, "charge": 0.43, "angle_from_the_leaving_atom": 109}, {"atoms": "Si2–Si3", "group": "SiH₃", "length_ang": 2.345, "bond_order": 0.99, "charge": 0.43, "angle_from_the_leaving_atom": 109}, {"atoms": "Si2–Si4", "group": "SiH₃", "length_ang": 2.344, "bond_order": 0.99, "charge": 0.43, "angle_from_the_leaving_atom": 109}], "highest_filled_eV": -9.749, "lowest_empty_eV": 0.969}, "etchant_with_its_waters": {"molecules": "F⁻ + 3 H₂O", "highest_filled_eV": -11.043, "imaginary_modes_counted_as_real_per_cm": ["44i"]}}, "mechanism": "direct: no adduct of the new group was found to lie on the path", "lowest_path_found": [{"point": "the reactants' complex", "molecules": "Si₅H₁₂ + F⁻ + 3 H₂O", "free_energy_at_25_C_kJ_per_mol": {"ωB97M-V": 33.8, "PBE0-D3(BJ)": 41.2, "r²SCAN-D4": 36.2, "LC-ωPBE-D3(BJ)": 38.9, "CCSD(T)": 40.0, "ωB97M-V in C-PCM": 42.3}, "energy_without_thermal_terms_by_ωB97M-V_kJ_per_mol": -30.1, "centre": "Si2", "centre's_charge": -0.17, "centre's_neighbours": [{"atoms": "Si2–Si5", "group": "SiH₃, which leaves", "length_ang": 2.343, "bond_order": 0.99, "charge": 0.44}, {"atoms": "Si2–Si1", "group": "SiH₃", "length_ang": 2.345, "bond_order": 0.98, "charge": 0.4, "angle_from_the_leaving_atom": 108}, {"atoms": "Si2–Si3", "group": "SiH₃", "length_ang": 2.343, "bond_order": 0.99, "charge": 0.44, "angle_from_the_leaving_atom": 111}, {"atoms": "Si2–Si4", "group": "SiH₃", "length_ang": 2.343, "bond_order": 0.99, "charge": 0.44, "angle_from_the_leaving_atom": 111}]}, {"point": "saddle 1", "what": "Between the two ends of its descents, Si2–F6 forms and Si2–Si5 breaks.", "unstable_mode_per_cm": "71i", "that_mode_mostly_changes": ["Si2–Si5"], "free_energy_at_25_C_kJ_per_mol": {"ωB97M-V": 128.7, "PBE0-D3(BJ)": 137.7, "r²SCAN-D4": 133.1, "LC-ωPBE-D3(BJ)": 153.9, "CCSD(T)": 143.3, "ωB97M-V in C-PCM": 126.9}, "energy_without_thermal_terms_by_ωB97M-V_kJ_per_mol": 69.1, "centre": "Si2", "centre's_charge": 0.51, "centre's_neighbours": [{"atoms": "Si2–Si5", "group": "SiH₃, which leaves", "length_ang": 3.207, "bond_order": 0.21, "charge": -0.21}, {"atoms": "Si2–Si1", "group": "SiH₃", "length_ang": 2.342, "bond_order": 0.97, "charge": 0.37, "angle_from_the_leaving_atom": 76}, {"atoms": "Si2–Si3", "group": "SiH₃", "length_ang": 2.333, "bond_order": 0.97, "charge": 0.35, "angle_from_the_leaving_atom": 75}, {"atoms": "Si2–Si4", "group": "SiH₃", "length_ang": 2.376, "bond_order": 0.89, "charge": 0.31, "angle_from_the_leaving_atom": 175}, {"atoms": "Si2–F6", "group": "F", "length_ang": 1.663, "bond_order": 0.55, "charge": -0.59, "hydrogen_bonds_accepted": 0, "angle_from_the_leaving_atom": 78}], "other_imaginary_modes_counted_as_real_per_cm": ["18i"]}, {"point": "intermediate 1", "what": "an intermediate with the bond broken and a new group on the centre", "molecules": "Si₄H₉F + SiH₃⁻ + 3 H₂O", "free_energy_at_25_C_kJ_per_mol": {"ωB97M-V": 115.6, "PBE0-D3(BJ)": 129.8, "r²SCAN-D4": 127.6, "LC-ωPBE-D3(BJ)": 141.6, "CCSD(T)": 132.5, "ωB97M-V in C-PCM": 113.6}, "energy_without_thermal_terms_by_ωB97M-V_kJ_per_mol": 51.8, "centre": "Si2", "centre's_charge": 0.47, "centre's_neighbours": [{"atoms": "Si2–Si5", "group": "SiH₃, which leaves", "length_ang": 3.584, "bond_order": 0.06, "charge": -0.22}, {"atoms": "Si2–Si1", "group": "SiH₃", "length_ang": 2.351, "bond_order": 0.97, "charge": 0.39, "angle_from_the_leaving_atom": 75}, {"atoms": "Si2–Si3", "group": "SiH₃", "length_ang": 2.355, "bond_order": 0.97, "charge": 0.38, "angle_from_the_leaving_atom": 73}, {"atoms": "Si2–Si4", "group": "SiH₃", "length_ang": 2.352, "bond_order": 0.97, "charge": 0.39, "angle_from_the_leaving_atom": 86}, {"atoms": "Si2–F6", "group": "F", "length_ang": 1.695, "bond_order": 0.51, "charge": -0.61, "hydrogen_bonds_accepted": 1, "angle_from_the_leaving_atom": 169}]}, {"point": "saddle 2", "what": "Between the two ends of its descents, Si2–O8 forms and H24 moves from O8 to Si5.", "unstable_mode_per_cm": "1030i", "that_mode_mostly_changes": ["O8–H24", "Si5–H24"], "free_energy_at_25_C_kJ_per_mol": {"ωB97M-V": 124.1, "PBE0-D3(BJ)": 136.8, "r²SCAN-D4": 124.7, "LC-ωPBE-D3(BJ)": 147.3, "CCSD(T)": 143.1, "ωB97M-V in C-PCM": 119.4}, "energy_without_thermal_terms_by_ωB97M-V_kJ_per_mol": 73.2, "centre": "Si2", "centre's_charge": 0.54, "centre's_neighbours": [{"atoms": "Si2–Si5", "group": "SiH₃, which leaves", "length_ang": 4.678, "bond_order": 0, "charge": -0.03}, {"atoms": "Si2–Si1", "group": "SiH₃", "length_ang": 2.345, "bond_order": 0.97, "charge": 0.38, "angle_from_the_leaving_atom": 67}, {"atoms": "Si2–Si3", "group": "SiH₃", "length_ang": 2.349, "bond_order": 0.97, "charge": 0.39, "angle_from_the_leaving_atom": 64}, {"atoms": "Si2–Si4", "group": "SiH₃", "length_ang": 2.344, "bond_order": 0.97, "charge": 0.38, "angle_from_the_leaving_atom": 115}, {"atoms": "Si2–F6", "group": "F", "length_ang": 1.711, "bond_order": 0.49, "charge": -0.65, "hydrogen_bonds_accepted": 0, "angle_from_the_leaving_atom": 145}, {"atoms": "Si2–O8", "group": "OH₂", "length_ang": 2.352, "bond_order": 0.2, "charge": -0.79, "hydrogen_bonds_accepted": 1, "angle_from_the_leaving_atom": 35}], "other_changing_bonds": [{"atoms": "Si5–H24", "length_ang": 1.869, "bond_order": 0.52}, {"atoms": "O8–H24", "length_ang": 1.214, "bond_order": 0.42}], "other_imaginary_modes_counted_as_real_per_cm": ["16i"]}, {"point": "the products' complex", "molecules": "Si₄H₁₀OF⁻ + SiH₄ + 2 H₂O", "free_energy_at_25_C_kJ_per_mol": {"ωB97M-V": 1.8, "PBE0-D3(BJ)": 37.4, "r²SCAN-D4": 20.5, "LC-ωPBE-D3(BJ)": 22.1, "CCSD(T)": 21.8, "ωB97M-V in C-PCM": -0.9}, "energy_without_thermal_terms_by_ωB97M-V_kJ_per_mol": -53.3, "centre": "Si2", "centre's_charge": 0.54, "centre's_neighbours": [{"atoms": "Si2–Si5", "group": "SiH₄, which leaves", "length_ang": 4.122, "bond_order": 0, "charge": 0.58}, {"atoms": "Si2–Si1", "group": "SiH₃", "length_ang": 2.339, "bond_order": 0.96, "charge": 0.37}, {"atoms": "Si2–Si3", "group": "SiH₃", "length_ang": 2.34, "bond_order": 0.95, "charge": 0.38}, {"atoms": "Si2–Si4", "group": "SiH₃", "length_ang": 2.335, "bond_order": 0.97, "charge": 0.38}, {"atoms": "Si2–F6", "group": "F", "length_ang": 2.17, "bond_order": 0.2, "charge": -0.69, "hydrogen_bonds_accepted": 1}, {"atoms": "Si2–O9", "group": "OH", "length_ang": 1.755, "bond_order": 0.58, "charge": -0.88, "hydrogen_bonds_accepted": 1}]}], "barrier": {"at_25_C_kJ_per_mol": {"ωB97M-V": 128.7, "PBE0-D3(BJ)": 137.7, "r²SCAN-D4": 133.1, "LC-ωPBE-D3(BJ)": 153.9, "CCSD(T)": 143.3, "ωB97M-V in C-PCM": 126.9}, "range_over_the_methods_kJ_per_mol": 27.0, "that_range_as_percent_of_ωB97M-V's_barrier": 21, "by_ωB97M-V_it_runs": "from the separate reactants to saddle 1", "its_parts_by_ωB97M-V_kJ_per_mol": {"energy_in_a_vacuum": -13.5, "the_continuum": 82.6, "zero_point_energy": 2.8, "thermal_enthalpy": 0.3, "minus_T_times_entropy": 56.5}, "the_same_rise_by_the_structures'_B3LYP-D4_kJ_per_mol": 158.2}, "rates": [{"celsius": 25, "barrier_by_ωB97M-V_kJ_per_mol": 128.7, "log10_of_the_rate_per_second_with_1_mol_per_L_of_etchant": {"ωB97M-V": -9.7, "PBE0-D3(BJ)": -11.3, "r²SCAN-D4": -10.5, "LC-ωPBE-D3(BJ)": -14.2, "CCSD(T)": -12.3, "ωB97M-V in C-PCM": -9.4}, "log10_of_the_dilute_rate_constant_from_the_separate_reactants_by_ωB97M-V_L_per_mol_s": -9.7}, {"celsius": 80, "barrier_by_ωB97M-V_kJ_per_mol": 138.4, "log10_of_the_rate_per_second_with_1_mol_per_L_of_etchant": {"ωB97M-V": -7.6, "PBE0-D3(BJ)": -8.9, "r²SCAN-D4": -8.3, "LC-ωPBE-D3(BJ)": -11.3, "CCSD(T)": -9.8, "ωB97M-V in C-PCM": -7.3}}], "net_reaction": {"about": "That bond's reaction with the neutral reagent, between separate molecules in the continuum with no explicit water, each at 1 mol/L but for water, which is pure. Against eight measured equilibria, ωB97M-V's net reactions are 28 kJ/mol (109%) too favourable for the four in which HF replaces a borate's OH, and 6 (47%) off on average for the rest. Against the NBS tables (Wagman et al., J. Phys. Chem. Ref. Data 11, Suppl. 2, 1982), ωB97M-V in SMD hydrates a lone HF 14 kJ/mol (43%) too weakly, and a water 4 kJ/mol (16%) too strongly, which by itself makes the side with HF too high.", "smiles": "F + [SiH3][Si]([SiH3])([SiH3])[SiH3] >> F[Si]([SiH3])([SiH3])[SiH3] + [SiH4]", "free_energy_at_25_C_kJ_per_mol": {"ωB97M-V": -78.7, "PBE0-D3(BJ)": -54.5, "r²SCAN-D4": -71.6, "LC-ωPBE-D3(BJ)": -61.7, "CCSD(T)": -69.8, "ωB97M-V in C-PCM": -79.9}, "energy_without_thermal_terms_by_ωB97M-V_kJ_per_mol": -68.6}, "other_saddles_or_held_points": {"about": "These are the structures' own B3LYP-D4 energies, with no thermal terms, above the reactants' complex. None is on the paths above.", "list": [{"between": ["intermediate 1", "an adduct"], "is_a_saddle": true, "energy_kJ_per_mol": 109.5, "changing_bonds_ang": ["Si–Si 3.85"]}, {"between": ["the products' complex", "an intermediate with the bond broken and a new group on the centre"], "is_a_saddle": true, "energy_kJ_per_mol": 118.2, "changing_bonds_ang": ["Si–F 1.82", "Si–O 2.06", "Si–H 2.02", "O–H 1.11"]}]}, "starts_in_the_search": 8172, "series": ["Si–SiH₃, with H or SiH₃ on the centre, in which what changes is the number of SiH₃ groups on the centre", "Si–SiH₃, with OH or SiH₃ on the centre, in which what changes is the number of SiH₃ groups on the centre", "Si–SiH₃, with F or SiH₃ on the centre, in which what changes is the number of SiH₃ groups on the centre", "Si–SiH₃, with SiH₃ or OSiH₃ on the centre, in which what changes is the number of OSiH₃ groups on the centre", "Si(SiH₃)₃–SiH₃ with each etchant"], "structures_ang": {"the separate cluster": ["Si -1.645 -0.179 1.660", "Si 0.002 0.001 0.002", "Si -0.176 2.089 -1.051", "Si 2.125 -0.210 0.975", "Si -0.302 -1.699 -1.583", "H -1.563 -1.501 2.335", "H -2.999 -0.040 1.061", "H -1.471 0.885 2.684", "H 0.858 2.225 -2.111", "H 0.011 3.185 -0.065", "H -1.516 2.241 -1.677", "H 2.344 0.861 1.983", "H 2.256 -1.527 1.652", "H 3.184 -0.105 -0.063", "H -1.643 -1.584 -2.216", "H 0.732 -1.605 -2.648", "H -0.197 -3.035 -0.939"], "the reactants' complex": ["Si 0.287 -3.634 0.566", "Si 0.121 -1.319 0.235", "Si -1.855 -0.888 -0.948", "Si 1.993 -0.618 -0.988", "Si 0.071 -0.278 2.333", "F -0.091 1.622 -0.199", "O 1.850 3.117 0.659", "O -0.260 2.439 -2.661", "O -2.208 2.795 0.745", "H -0.872 -4.156 1.344", "H 0.324 -4.367 -0.730", "H 1.526 -3.986 1.316", "H -1.583 -0.249 -2.262", "H -2.580 -2.162 -1.225", "H -2.780 -0.021 -0.174", "H 2.889 -1.778 -1.266", "H 1.608 -0.040 -2.300", "H 2.795 0.382 -0.237", "H 0.166 -1.299 3.416", "H 1.214 0.654 2.510", "H -1.196 0.466 2.546", "H 1.119 2.518 0.338", "H 2.636 2.552 0.669", "H -0.688 1.723 -3.151", "H -0.194 2.096 -1.728", "H -2.887 2.107 0.801", "H -1.405 2.322 0.393"], "saddle 1": ["Si -1.599 -0.708 2.703", "Si -0.556 -0.594 0.610", "Si -1.230 1.285 -0.597", "Si -1.301 -2.505 -0.588", "Si 0.685 1.889 2.217", "F 1.066 -0.963 0.625", "O 2.819 1.141 -0.459", "O 2.247 -0.847 -2.283", "O 0.090 -0.220 -3.890", "H -2.484 0.469 2.901", "H -2.451 -1.930 2.809", "H -0.618 -0.769 3.820", "H -0.095 1.946 -1.289", "H -1.884 2.262 0.314", "H -2.227 0.935 -1.660", "H -2.793 -2.488 -0.646", "H -0.908 -3.797 0.049", "H -0.817 -2.554 -1.999", "H -0.360 2.375 3.203", "H 1.797 1.561 3.203", "H 1.187 3.246 1.745", "H 2.456 -0.115 -1.653", "H 2.091 1.059 0.190", "H 0.841 -0.447 -3.290", "H 1.996 -1.588 -1.711", "H -0.672 -0.677 -3.504", "H 2.722 2.036 -0.819"], "intermediate 1": ["Si -0.700 1.163 1.540", "Si -0.520 -1.049 0.767", "Si 0.126 -1.575 -1.435", "Si 0.529 -2.464 2.326", "Si 2.715 0.400 0.241", "F -2.143 -1.538 0.765", "O -3.322 -0.135 -1.557", "O 1.110 2.182 -2.151", "O -1.634 2.051 -1.828", "H -2.121 1.605 1.481", "H -0.274 1.200 2.966", "H 0.130 2.129 0.783", "H 1.508 -2.116 -1.466", "H 0.027 -0.443 -2.385", "H -0.793 -2.648 -1.912", "H 1.111 -1.681 3.447", "H -0.452 -3.428 2.902", "H 1.614 -3.251 1.683", "H 1.551 -0.414 0.875", "H 3.050 1.127 1.542", "H 3.734 -0.726 0.396", "H -3.123 -0.602 -0.729", "H -2.684 0.613 -1.596", "H 1.655 1.652 -1.503", "H 1.412 3.095 -2.028", "H -0.648 2.074 -1.899", "H -1.859 2.776 -1.227"], "saddle 2": ["Si -1.360 1.948 -1.950", "Si 0.350 0.345 -1.963", "Si -0.161 -1.820 -1.208", "Si 2.534 1.099 -1.573", "Si -2.354 0.053 1.843", "F 0.434 0.032 -3.644", "O 0.238 -2.434 3.103", "O 0.254 0.742 0.353", "O 1.976 -0.573 1.993", "H -1.675 2.417 -3.330", "H -2.612 1.396 -1.368", "H -0.974 3.140 -1.148", "H -1.493 -1.878 -0.552", "H 0.849 -2.311 -0.235", "H -0.180 -2.771 -2.355", "H 3.292 0.123 -0.744", "H 2.536 2.402 -0.855", "H 3.291 1.285 -2.844", "H -2.924 1.003 2.876", "H -3.581 -0.214 1.000", "H -2.321 -1.226 2.664", "H 0.873 -1.791 2.707", "H -0.635 -2.041 2.930", "H -0.779 0.494 0.940", "H 0.407 1.676 0.571", "H 1.379 -0.091 1.361", "H 2.634 -1.005 1.429"], "the products' complex": ["Si -0.616 -1.882 -1.284", "Si -0.178 0.311 -0.598", "Si -0.523 1.952 -2.230", "Si 1.679 0.627 0.782", "Si -1.219 -1.652 2.874", "F 1.456 -0.059 -1.977", "O -1.315 3.150 1.631", "O 3.442 -1.726 -1.915", "O -1.438 0.637 0.579", "H -1.875 -2.439 -0.704", "H 0.481 -2.806 -0.884", "H -0.754 -1.973 -2.765", "H 0.635 2.886 -2.322", "H -0.720 1.360 -3.583", "H -1.726 2.799 -1.961", "H 2.503 -0.611 0.859", "H 1.327 0.995 2.184", "H 2.558 1.710 0.261", "H -1.088 -0.339 3.545", "H -1.127 -2.722 3.903", "H -0.119 -1.847 1.901", "H -1.364 3.737 0.862", "H -2.532 -1.761 2.197", "H 2.672 -1.093 -1.919", "H -1.388 2.239 1.251", "H 3.574 -1.937 -0.980", "H -2.344 0.443 0.296"]}, "run_times": ["search by a learned potential (OrbMol-v2) plus a model of solvation (27 atoms): 772 s on 32 vCPUs (AMD EPYC).", "convergence of saddles, with the descents to their ends, by B3LYP-D4 in C-PCM water, in PySCF, 6 runs (27 atoms): 264 to 2,006 s each on 8 vCPUs (AMD EPYC, Intel Xeon).", "relaxation of the lowest candidates by B3LYP-D4 in C-PCM water, in PySCF, 4 runs (17 to 27 atoms): 21 to 555 s each on 8 vCPUs (AMD EPYC).", "vibrations by B3LYP-D4 in C-PCM water, in PySCF, 7 runs (14 to 27 atoms): 146 to 908 s each on 16 vCPUs (AMD EPYC, Intel Xeon).", "search by a learned potential (OrbMol-v2) plus a model of solvation, 3 runs (10 to 17 atoms): 19 to 170 s each on 16 vCPUs (AMD EPYC, Intel Xeon).", "relaxation of the lowest candidates by B3LYP-D4 in C-PCM water, in PySCF, 4 runs (2 to 14 atoms): 12 to 149 s each on 4 vCPUs (AMD EPYC, Intel Xeon).", "vibrations by B3LYP-D4 in C-PCM water, in PySCF, 3 runs (2 to 10 atoms): 7 to 75 s each on 4 vCPUs (AMD EPYC, Intel Xeon).", "search by a learned potential (OrbMol-v2) plus a model of solvation, 2 runs (2 to 5 atoms): 11 to 16 s each on 4 vCPUs (AMD EPYC).", "def2-TZVPD single points in PySCF, in four functionals in SMD water, and in ωB97M-V also in C-PCM and a vacuum, 10 runs (2 to 27 atoms): 11 to 918 s each on 4 vCPUs (AMD EPYC, Intel Xeon)."]}